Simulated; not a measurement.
{"series": "Binding of Br⁻, to give Ni(II) with n × bromide, at a net charge of +2 − n", "what_changes": "the number of ligands, n", "about": "These values are gathered from the members' own records, and the series may have further members that aren't given here. A pair of members is compared in the methods that have both. The methods disagree on it if two put it in opposite orders, each by more than any stated margin, and it's otherwise too close to tell if one is within that margin. Signs are counted likewise. A percentage is null where the mean size is within the margin. Agreement between methods doesn't show that they're right.", "quantities": [{"quantity": "log₁₀ K of binding, with 12 outer waters", "methods_and_checks": ["Single points in def2-TZVPD and SMD water, with any CCSD(T) in a local approximation (DLPNO) and near its basis limit, on B3LYP-D4's structures and vibrations of the lowest forms that a learned potential proposed, at 25 °C. Any CCSD(T) has ωB97M-V's outer waters. All methods share their arrangements, which scatter by about 6 kJ/mol a solute, so small differences between members may be chance. Against 553 binding constants that were measured, or follow from measured constants, ωB97M-V's values with 12 outer waters were 2.5 powers of ten off on average (50% of their mean size), with a mean error of +1.8. The other methods' average misses were: PBE0-D3(BJ) 3.3, r²SCAN-D4 2.9, CCSD(T) 2.5 (on 131). Between like-charged cases that differ only in the ion or the ligand, the 2741 changes were off by 67% of their measured mean size, and 92% of the 1754 of a power of ten or more had the right sign. Within one oxidation state, the 2708 changes were off by 67% of their measured mean size, and 92% of the 1736 of a power of ten or more had the right sign. The check of ωB97M-V, whose marks were 2 powers of ten, 50% and 85%, was missed."], "members": [{"member": "n = 1", "note": "[Ni(H₂O)₆]²⁺ + Br⁻ ⇌ [NiBr(H₂O)₅]⁺ + H₂O.", "ωB97M-V": -0.3, "PBE0-D3(BJ)": 0.3, "r²SCAN-D4": -0.2}, {"member": "n = 2", "note": "[NiBr(H₂O)₅]⁺ + Br⁻ ⇌ [NiBr₂(H₂O)₄] + H₂O.", "ωB97M-V": -2.2, "PBE0-D3(BJ)": -1.7, "r²SCAN-D4": -2.8}], "agreement": {"margin": 0.5, "all methods": {"on_each_member's_sign": {"agree": 1, "disagree": 0, "too_close_to_tell": 1}, "on_each_pair's_order": {"agree": 1, "disagree": 0}}, "PBE0-D3(BJ) against ωB97M-V": {"on_each_member's_sign": {"agree": 1, "disagree": 0, "too_close_to_tell": 1}, "on_each_pair's_order": {"agree": 1, "disagree": 0}, "mean_difference": 0.55, "mean_absolute_difference_as_percent_of_the_mean_size": 44.0, "mean_absolute_difference_in_changes_between_members_as_percent_of_their_mean_size": 5.3}, "r²SCAN-D4 against ωB97M-V": {"on_each_member's_sign": {"agree": 1, "disagree": 0, "too_close_to_tell": 1}, "on_each_pair's_order": {"agree": 1, "disagree": 0}, "mean_difference": -0.25, "mean_absolute_difference_as_percent_of_the_mean_size": 28.0, "mean_absolute_difference_in_changes_between_members_as_percent_of_their_mean_size": 36.8}}}, {"quantity": "log₁₀ K of binding, with no outer waters", "methods_and_checks": ["Single points in def2-TZVPD and SMD water, with any CCSD(T) in a local approximation (DLPNO) and near its basis limit, on B3LYP-D4's structures and vibrations of the lowest forms that a learned potential proposed, at 25 °C. Each species' form was chosen by ωB97M-V, allowing for outer waters, and so needn't be its lowest without them, or in another method. Against 553 binding constants that were measured, or follow from measured constants, ωB97M-V's values with no outer waters were 9.3 powers of ten off on average (185% of their mean size), with a mean error of +9.3. The other methods' average misses were: PBE0-D3(BJ) 10.0, r²SCAN-D4 10.1, LC-ωPBE-D3(BJ) 10.4, CCSD(T) 9.1 (on 188). Between like-charged cases that differ only in the ion or the ligand, the 2741 changes were off by 121% of their measured mean size, and 93% of the 1754 of a power of ten or more had the right sign. Within one oxidation state, the 2708 changes were off by 120% of their measured mean size, and 93% of the 1736 of a power of ten or more had the right sign. The check of ωB97M-V, whose marks were 2 powers of ten, 50% and 85%, was missed."], "members": [{"member": "n = 1", "note": "[Ni(H₂O)₆]²⁺ + Br⁻ ⇌ [NiBr(H₂O)₅]⁺ + H₂O.", "ωB97M-V": 6.6, "PBE0-D3(BJ)": 7.2, "r²SCAN-D4": 7.3, "LC-ωPBE-D3(BJ)": 7.5}, {"member": "n = 2", "note": "[NiBr(H₂O)₅]⁺ + Br⁻ ⇌ [NiBr₂(H₂O)₄] + H₂O.", "ωB97M-V": 3.9, "PBE0-D3(BJ)": 4.6, "r²SCAN-D4": 4.5, "LC-ωPBE-D3(BJ)": 4.6}], "agreement": {"margin": 0.5, "all methods": {"on_each_member's_sign": {"agree": 2, "disagree": 0}, "on_each_pair's_order": {"agree": 1, "disagree": 0}}, "PBE0-D3(BJ) against ωB97M-V": {"on_each_member's_sign": {"agree": 2, "disagree": 0}, "on_each_pair's_order": {"agree": 1, "disagree": 0}, "mean_difference": 0.65, "mean_absolute_difference_as_percent_of_the_mean_size": 12.4, "mean_absolute_difference_in_changes_between_members_as_percent_of_their_mean_size": 3.7}, "r²SCAN-D4 against ωB97M-V": {"on_each_member's_sign": {"agree": 2, "disagree": 0}, "on_each_pair's_order": {"agree": 1, "disagree": 0}, "mean_difference": 0.65, "mean_absolute_difference_as_percent_of_the_mean_size": 12.4, "mean_absolute_difference_in_changes_between_members_as_percent_of_their_mean_size": 3.7}, "LC-ωPBE-D3(BJ) against ωB97M-V": {"on_each_member's_sign": {"agree": 2, "disagree": 0}, "on_each_pair's_order": {"agree": 1, "disagree": 0}, "mean_difference": 0.8, "mean_absolute_difference_as_percent_of_the_mean_size": 15.2, "mean_absolute_difference_in_changes_between_members_as_percent_of_their_mean_size": 7.4}}}, {"quantity": "the product's shortest bond from the centre to that ligand, in Å", "methods_and_checks": ["B3LYP-D4 in C-PCM water, with no outer waters. Each species' form was chosen by ωB97M-V, allowing for outer waters, and so needn't be its lowest without them, or in another method."], "members": [{"member": "n = 1", "note": "In [NiBr(H₂O)₅]⁺.", "B3LYP-D4": 2.527}, {"member": "n = 2", "note": "In [NiBr₂(H₂O)₄].", "B3LYP-D4": 2.55}]}]}